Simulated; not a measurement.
{"formula": "NiI2", "space_group": "R-3m", "property": "the electronic and static permittivities, Born charges and optical vibrations at Γ", "method": {"name": "the dielectric response, starting from the crystal as relaxed in PBE+U (U = 6.2 eV on Ni)", "program": "our DFT code", "run_in": "PBE+U", "as_run": ["Our DFT code calculated the response to a field and the vibrations at Γ by perturbation theory in PBE+U, for the relaxed crystal, in its magnetic order."], "by_quantity": ["birefringence: PBE+U, of the electrons alone, at long wavelengths; in size", "refractive index: PBE+U, of the electrons alone, at long wavelengths"], "in_general": "Perturbation theory gives the electronic permittivity and, except in most magnets, the Born charges. Where it can't take the ground state's functional, another stands in. Harmonic vibrations give the ions' part. Against measurements, r²SCAN's electronic permittivity was typically 5% off (HSE06's 2%), at worst 31% high or 66% low, and the top frequency 3%. Across 120 crystals, r²SCAN's static permittivity was typically 4% off below 20, and 21% above. Our DFT code gives the electrons' response and force constants. A repeat uses VASP. Our own scripts take slopes where runs give only forces or Berry phases, impose symmetry and sum rules, find the modes, and apply Gonze and Lee's formulas."}, "notes": ["Our DFT code calculated the response to a field and the vibrations at Γ by perturbation theory in PBE+U, for the relaxed crystal, in its magnetic order."], "structure": {"cell": {"a": 4.015, "c": 23}, "sites": [["Ni", "3a", 0, 0, 0], ["I", "6c", 0, 0, 0.2653]], "relaxed_in": "PBE+U (U = 6.2 eV on Ni)", "starting_structure": "a calculated one from the Materials Project"}, "values": {"electronic_permittivity": 4.9, "static_permittivity": 6.8, "refractive_index": 2.213, "birefringence": 0.577, "lowest_optical_vibration_at_Γ_in_cm⁻¹": 59, "highest_vibration_at_Γ_without_the_longitudinal_shift_in_cm⁻¹": 177, "highest_vibration_at_Γ_with_the_longitudinal_shift_in_cm⁻¹": 181}, "notes_on_the_results": {"notes": ["Electronic permittivity ε∞, with the ions held: 5.71 in the plane of a and b and 3.28 along c, with a mean of 4.90. Well below the gap and above the vibrations, the mean gives a refractive index of 2.213, and the birefringence is 0.577, with the lower index for a field along c.", "Born charges in e, as means over directions: Ni +1.74 (principal values +0.70, +2.26 and +2.26), I −0.87 (principal values −1.13, −1.13 and −0.35).", "Static permittivity, with the ions free and the cell held: 8.41 in the plane of a and b and 3.43 along c, with a mean of 6.75. Of the 1.85 that the ions add to the mean, 1.80 comes from the vibration at 135 cm⁻¹ (kinetic energy 81% Ni and 19% I). The polar vibrations' mean frequency, weighted by what each adds and taken over inverse squares, is 136 cm⁻¹.", "Optical vibrations at Γ, without the longitudinal shift, in cm⁻¹: 59 (×2), 113, 135* (×2), 177*. Those marked * are infrared-active. The lowest one's kinetic energy is 100% I, and the highest one's 81% Ni and 19% I. With the field that a long polar wave brings, the highest frequency in any direction is 181 cm⁻¹."]}, "run_times": {"this_calculation": ["Our DFT code, PBE+U DFPT Γ-point phonons, permittivity and Born charges with their ground state (6 atoms, 100 k-points, 240-point k-mesh for the field's response in a reduced basis, spin-polarised): 4.8 min on 16 vCPUs (AMD EPYC)."]}}